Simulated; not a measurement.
{"formula": "Pd5Ag4Zn", "space_group": "P4/mmm", "property": "electric field gradients and quadrupole couplings", "method": {"name": "r²SCAN", "program": "our DFT code", "known_error": "In our tests on 74 crystals, 83 quadrupole couplings of various elements lay typically 10% from the measured ones, and within 25% four times in five, though small ones can be far off."}, "notes": ["The gradients are for atoms at rest. Vzz is the tensor's principal value of largest size. A coupling is the size of eQVzz/h, for the isotope's tabulated quadrupole moment Q (Stone, IAEA, INDC(NDS)-0833, 2021). A site's number counts its element's sites in the structure's order."], "caution": "Some of these results are doubtful; see the notes after them.", "values": {"sites": {"Pd1": {"Vzz_1e21_V_per_m2": -1.63, "asymmetry": 0.0, "isotope": "105Pd", "quadrupole_coupling_size_MHz": 25.9, "highest_NQR_line_MHz": 7.78}, "Pd2": {"Vzz_1e21_V_per_m2": -1.18, "asymmetry": 0.0, "isotope": "105Pd", "quadrupole_coupling_size_MHz": 18.9, "highest_NQR_line_MHz": 5.67}, "Pd3": {"Vzz_1e21_V_per_m2": 3.44, "asymmetry": 0.0, "isotope": "105Pd", "quadrupole_coupling_size_MHz": 55.0, "highest_NQR_line_MHz": 16.5}, "Ag1": {"Vzz_1e21_V_per_m2": -1.64, "asymmetry": 0.0}, "Ag2": {"Vzz_1e21_V_per_m2": -1.32, "asymmetry": 0.0}, "Zn": {"Vzz_1e21_V_per_m2": -1.0, "asymmetry": 0.0, "Vzz_axis": "along c", "isotope": "67Zn", "quadrupole_coupling_size_MHz": 2.94, "highest_NQR_line_MHz": 0.883}}}, "structure": {"cell": {"a": 2.876, "c": 18.889}, "sites": [["Pd", "1a", 0, 0, 0], ["Pd", "2g", 0, 0, 0.2071], ["Pd", "2g", 0, 0, 0.4156], ["Ag", "2h", 0.5, 0.5, 0.1035], ["Ag", "2h", 0.5, 0.5, 0.3101], ["Zn", "1d", 0.5, 0.5, 0.5]], "relaxed_in": "r²SCAN", "starting_structure": "a calculated one from the Alexandria database"}, "ground_state": {"method": "r²SCAN", "program": "our DFT code", "energy_above_hull_meV_per_atom": 13, "magnetic_order": "none"}, "notes_on_the_results": {"notes": ["The gradient at Pd1, Pd2 and Pd3 is what is left of large parts that cancel. In our repeats of gradients over 0.3 × 10²¹ V/m² that passed our other checks, our DFT code's and VASP's sizes differed by over a quarter at 3 of 36 sites of Pd and 12 of 55 of Pt.", "At Pd1, Pd2, Pd3, Ag1 and Ag2, a coarser mesh of k-points may change the gradient by up to a quarter, or by 0.04 × 10²¹ V/m² where it is small."]}, "run_times": {"this_property": ["Our DFT code, r²SCAN single point with electric field gradients, 2 runs (10 atoms): 17 s (1,296 k-points) and 19 s (2,352 k-points) on 16 vCPUs (AMD EPYC)."]}}